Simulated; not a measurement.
{"formula": "LiTlNpF6", "space_group": "P-31c", "property": "relaxed structure and formation energy", "method": {"name": "r²SCAN+U (U = 1 eV on Np)", "program": "dft", "known_error": "On 18 oxides and halides of Np and Pu in our tests, each left out of the fit of its elements' energies, it missed measured formation enthalpies by 0.04 eV per atom on average, but, partly against estimated enthalpies, it put some halides 0.05 to 0.27 too low."}, "notes": ["A learned potential took the relaxation's first steps, and DFT finished it. No distortion of lower symmetry was looked for, except any that an order of spins or orbitals brings, so the crystal may be unstable against one.", "The values with spin–orbit coupling rest on a further run, with no atom moved and the spins started along c. All the others leave it out.", "The hull is built from a list of measured and predicted phases of these elements, in the same method. Most of those were relaxed by a learned potential and then loosely by DFT, which in a few left the potential's cell as it was.", "The energies of the metals with a U, and of O₂, F₂ and Cl₂, each have a shift that is fitted to measured formation enthalpies.", "In our tests on halides, partly against estimated enthalpies, the method favoured trivalent Np too much, by up to 0.25 eV per atom, which bears on the energy above the hull.", "The formation energy is relative to bcc Li, hcp Tl, Np's fitted energy and F₂'s fitted energy.", "Our list of phases has no other structure of this formula, so none was compared.", "The moments on neptunium are the spins alone, without the orbital moment, which opposes the spin and is usually as large or larger. The real moments on neptunium, and their order, may be quite different, or they may vanish.", "Neptunium has no stable isotope, so this crystal is radioactive.", "The formation energy isn't corrected for spin–orbit coupling.", "In our tests on NpO₂ and PuO₂, the gap in r²SCAN+U was 0.9 to 1.4 eV too narrow (against the measured gaps in McCleskey et al., J. Appl. Phys. 113, 013515, 2013).", "With spin–orbit coupling a gap in r²SCAN+U is usually too narrow, so it needn't be nearer the real one than the gap without.", "r²SCAN+U can choose the wrong magnetic order, or give one to a crystal that really has none."], "caution": "Some of these results are doubtful; see the notes after them.", "structure": {"cell": {"a": 5.615, "c": 12.063}, "sites": [["Li", "2c", "1/3", "2/3", 0.25], ["Tl", "2b", 0, 0, 0], ["Np", "2d", "2/3", "1/3", 0.25], ["F", "12i", 0.0154, 0.3803, 0.1542]], "relaxed_in": "r²SCAN+U (U = 1 eV on Np)", "before_relaxation": {"source": "a calculated one from the Alexandria database", "space_group": "P-31c", "cell": {"a": 5.71, "c": 12.141}, "sites": [["Li", "2c", "1/3", "2/3", 0.25], ["Tl", "2b", 0, 0, 0], ["Np", "2d", "2/3", "1/3", 0.25], ["F", "12i", 0.0081, 0.3769, 0.1543]]}}, "values": {"formation_energy_eV_per_atom": -3.289, "energy_above_hull_meV_per_atom": 86, "band_gap_eV": 2.91, "gap_is_direct": true, "least_direct_gap_eV": 2.91, "density_g_per_cm3": 5.67, "volume_Å3_per_atom": 18.3, "magnetic_order": "ferromagnetic", "kind_of_order_is_decided_in_this_method": false, "net_moment_μB_per_formula_unit": 3.0, "band_gap_with_spin_orbit_eV": 2.68, "dimensions_of_bonding": 3, "is_polar": false, "nearest_neighbours_Å": {"Li–F": 2.06, "Np–F": 2.17, "Tl–F": 2.8}, "neighbours": {"Li": "6 F at 2.06 Å [LiF₆ octahedron, angles 83 to 95°]", "Tl": "6 F at 2.80 Å [TlF₆ octahedron, angles 81 to 99°]", "Np": "6 F at 2.17 Å [NpF₆ octahedron, angles 77 to 95°]", "F": "1 Li at 2.06 Å, 1 Np at 2.17 Å and 1 Tl at 2.80 Å"}, "shortest_distances_of_other_pairs_Å": {"Li–Np": 3.24}, "lowest_mixture_of_other_formulas": [{"formula": "TlNpF5", "space_group": "P2_1/c", "share_of_atoms": 0.778, "formation_energy_eV_per_atom": -3.431, "structure_is_by_analogy": true}, {"formula": "LiF", "space_group": "Fm-3m", "share_of_atoms": 0.222, "formation_energy_eV_per_atom": -3.182, "structure_is_from": "the Materials Project"}], "energy_above_that_mixture_meV_per_atom": 86}, "notes_on_the_results": {"notes": ["The lowest orders that were compared lie within 1 meV per magnetic atom of each other, so in this method the crystal would order only below about 10 K, if at all, unless other pairs of spins couple more strongly.", "Through its 6 F, Li shares edges with 3 Np, and corners with 6 Tl. Through its 6 F, Tl shares corners with 6 Li and 6 Np. Through its 6 F, Np shares edges with 3 Li, and corners with 6 Tl.", "The magnetic order is undecided, since the lowest states are too close to rank with confidence.", "Occupations of the f shells' natural orbitals, out of 1 for each spin, with U = 1 eV on Np: Np, majority 1.00 × 2, 0.99, 0.12, 0.11 × 2, 0.00 and minority 0.10, 0.09 × 2, 0.03 × 3, 0.00. These 5f orbitals are found without spin–orbit coupling, which would mix them, so the real states are combinations of them.", "The electrons with a U may settle in several states, and this is the lowest that a search found in this cell.", "The band gap is direct, at Γ. Both edges of the gap belong to the majority spin. The conduction bands are as low at M, to within 0.01 eV."]}, "run_times": {"relaxation_and_ground_state": ["The learned potential PET-OMat, first guess at the structure, which DFT may not use (18 atoms): 5 s on 4 vCPUs (AMD EPYC).", "r²SCAN+U single point, 10 runs (18 atoms, 32 k-points): from 20 s (light settings) to 7.0 min (spin-polarised) on 4 vCPUs (Intel Xeon), summing to 19 min.", "r²SCAN+U single point, 4 runs (36 atoms, 16 k-points, spin-polarised, light settings): 19 to 25 s each on 16 vCPUs (Intel Xeon), summing to 88 s.", "r²SCAN+U search for the lowest filling of the orbitals, 2 runs (18 atoms, 12 k-points, spin-polarised, light settings): 19 s to 4.0 min each on 4 vCPUs (Intel Xeon).", "r²SCAN+U relaxation, 3 runs (18 atoms, spin-polarised): from 31 s (147 k-points, 2 steps) to 74 s (32 k-points, 10 steps) on 16 vCPUs (Intel Xeon), summing to 2.7 min.", "r²SCAN+U single point with band energies, 2 runs (18 atoms, 147 k-points, spin-polarised): 27 s (bands at 31 k-points) and 47 s (bands at 36 k-points) on 16 vCPUs (Intel Xeon).", "r²SCAN+U single point with band energies (18 atoms, 32 k-points, bands at 11 k-points, spin-polarised): 47 s on 4 vCPUs (Intel Xeon).", "r²SCAN+U+SOC single point with band energies, 2 runs (18 atoms, 32 k-points): 1.8 min (bands at 11 k-points) and 9.8 min (with a search for the band edges over many further k-points) on 16 vCPUs (Intel Xeon).", "Together these used 6.1 vCPU-hours."]}}